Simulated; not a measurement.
{"formula": "SmZrF7", "space_group": "P2_1", "property": "quasiparticle band gap", "method": {"name": "G₀W₀ from r²SCAN, without phonons or spin–orbit coupling", "program": "our DFT code", "known_error": "We have no test on such halides, and in our tests on 47 oxides of early transition metals G₀W₀ from r²SCAN was 0.3 eV wider than the measured band gaps on average, and 1.2 above the edges of absorption."}, "notes": ["The 4f electrons of Sm are held in the core, so this is the gap between the other bands, and any 4f level inside it is missed. There is no harder PAW file with that core, so every run has the usual one for Sm.", "Excitons absorb light below this gap: in our calculations on halides by 0.1 eV in a network with a narrow gap, as in PbI₂, and by 0.5 to 2.3 eV where the gap is wide or the complexes are separate, as in NaCl, LiF and Cs₂TiBr₆.", "Our DFT code gives the quasiparticle levels, and our own scripts extrapolate them in plane waves and k-points and interpolate them onto a denser mesh of k-points.", "Coordinates of k are in the reciprocal axes of the conventional cell.", "The remaining notes are on the crystal's structure and ground state.", "Sm is calculated as trivalent, with its 4f electrons held in the core, so their moment and levels are left out. Its PAW file is pslibrary's, regenerated with an added f projector that was set by agreement with VASP.", "Sm's empty 4f level may really lie below the conduction band, and narrow the gap."], "caution": "The crystal's structure or ground state is in some doubt; see the notes after the results.", "structure": {"cell": {"a": 6.164, "b": 5.81, "c": 8.331, "beta": 102.7}, "sites": [["Sm", "2a", 0.155, 0, 0.1873], ["Zr", "2a", 0.3128, 0.9908, 0.7249], ["F", "2a", 0.0666, 0.2231, 0.711], ["F", "2a", 0.0526, 0.3098, 0.0247], ["F", "2a", 0.1014, 0.7215, 0.7088], ["F", "2a", 0.2637, -0.0015, 0.4786], ["F", "2a", 0.3579, 0.9856, 0.9715], ["F", "2a", 0.4484, 0.2519, 0.2676], ["F", "2a", 0.4418, 0.728, 0.2551]], "relaxed_in": "r²SCAN", "starting_structure": "a measured one from the Crystallography Open Database"}, "values": {"band_gap_eV": 10.99, "gap_type": "indirect, but nearly direct", "valence_top_at": "zone-boundary point k = (0.5, 0, −0.5)", "conduction_bottom_at": "Γ", "least_direct_gap_eV": 11.03, "least_direct_gap_at": "Γ", "numerical_error_eV": 0.12, "quasiparticle_weight_at_valence_top": 0.79, "quasiparticle_weight_at_conduction_bottom": 0.85, "gap_between_the_same_states_in_r²SCAN_eV": 6.92, "gap_between_the_same_states_with_bare_exchange_eV": 20.4}, "ground_state": {"method": "r²SCAN", "program": "our DFT code", "energy_above_hull_meV_per_atom": 27, "band_gap_eV": 6.92, "magnetic_order_without_4f_moments": "none"}, "notes_on_the_results": {"notes": ["Other k-points, in another valley or along a flat band, lie so near an edge in energy that whether the gap is direct is too close to tell. Taken at face value, the valence band is 0.01 eV lower at the zone-boundary point k = (0.5, 0, 0) than at the zone-boundary point k = (0.5, 0, −0.5), and the conduction band is 0.02 eV higher at the zone-boundary point k = (0, 0, 0.5) than at Γ.", "On 18 k-points, with the screening and the empty bands cut off at 100 eV, G₀W₀'s gap is an unconverged 10.65 eV. Extrapolating the mesh, from 12 and 18 points, changes that by −0.01 eV. Extrapolating the basis, by runs with harder PAW files and cutoffs of up to 260 eV on a coarser mesh, and by a remainder that is fitted to higher cutoffs in small cells, changes it by +0.35 eV. An edge lies between the mesh's points, where the correction is interpolated. The numerical error is about ±0.12 eV, mostly from the basis.", "Leaving out phonons usually makes so wide a gap wider than the real one, but G₀W₀ itself can fall short here, and the two errors then partly cancel: against measured gaps with the phonons' narrowing removed, G₀W₀ from r²SCAN was 0.3 eV too narrow in MgO and 0.9 in LiF.", "The remaining notes are on the crystal's structure and ground state.", "Another structure of this formula, one from the Materials Project in space group P2_1/c, lies 5 meV per atom below the crystal."]}, "run_times": {"this_property": ["Our DFT code, G₀W₀@r²SCAN quasiparticle energies with their ground state, 4 runs (18 atoms): from 17 s (2 k-points, 733 bands, 100 eV screening cutoff) to 2.0 min (12 k-points, 733 bands, 100 eV screening cutoff) on 4 vCPUs, summing to 4.0 min.", "Our DFT code, G₀W₀@r²SCAN quasiparticle energies with their ground state, 2 runs (18 atoms): 42 s (18 k-points, 733 bands, 100 eV screening cutoff) and 42 s (2 k-points, 2,843 bands, 260 eV screening cutoff) on 16 vCPUs (AMD EPYC).", "Our DFT code, r²SCAN single point with band energies (18 atoms, 36 k-points, bands at 10 k-points): 12 s on 4 vCPUs (AMD EPYC 9R45).", "Together these used 39 vCPU-minutes."]}}